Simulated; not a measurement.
{"material": "amorphous Ta₅₃Al₃₁Nb₁₆ oxide", "family": "optical oxide films and glasses", "design": {"base": "Ta", "second": "Al", "second_percent": 31, "third": "Nb", "third_percent": 16, "fourth": null, "fourth_percent": 0}, "nominal_atomic_percent": {"Al": 9.72, "Nb": 5.02, "O": 68.65, "Ta": 16.61}, "method": "One cell of this glass, which learned potentials quenched from the melt and DFT then relaxed. One cell's values scatter about the glass's. Springs kept the hot anions from pairing. So fast a quench leaves more disorder than a real glass has, and the composition may really crystallise or unmix. VASP then calculated the cells in r²SCAN+rVV10 at one k-point, without spin. A cell counts as relaxed if no force is over 0.15 eV/Å. A learned potential proposes how the ions follow a strain or a field, and directions in which it slides are pinned. That can leave one cell's modulus a fifth too high. The moduli are Voigt's averages, an upper bound. Neighbours are counted within 1.32 times the cation's usual distance to its three nearest anions, and their means are over the cations. The mean bond length averages each kind of bond's median. The formation energy is from the elements' crystals and molecules, whose runs had their own cutoff and k-meshes, with no correction. The electrons' responses are plain r²SCAN's. The spectrum is of independent electrons on a finer mesh, with the empty bands raised by HSE06's shift. Tauc's line is fitted where α is 30,000 to 200,000 per cm, and no gap is given where it ends well below the cells' lowest transitions. The index is at 633 nm, from ε∞ in a finite field, with that spectrum's dispersion.", "check_against_measurements": {"summary": "Against measurements on dense films and bulk glasses of oxides and oxynitrides, this method's mean error, and its root-mean-square error in a change, were: density 1% low and 5% (45 cases); Young's modulus 18% low and 21% (29 cases); index 1% high and 3% (34 cases); dielectric constant κ 3% low and 37% (76 cases); Tauc gap 13% low and 23% (31 cases, and 1 with no value). Over amorphous materials of all sorts, they were 1% high and 2% for 50 bond lengths, and 1% high and 13% for 53 coordination numbers. No formation energy or thermal conductivity was compared.", "properties": {"density": {"bar": "met", "least_change_taken_as_resolved": "12%"}, "Young's modulus": {"bar": "missed, with an error in a change of 21% (23% among films), against a bar of 11% and 64% for predicting no change", "least_change_taken_as_resolved": "26%"}, "refractive index": {"bar": "missed, with an error in a change of 4.1% among films, against a bar of 3.5% and 19% for predicting no change", "least_change_taken_as_resolved": "7%"}, "dielectric constant κ": {"bar": "missed, with an error in a change of 37% (45% among films), against a bar of 15% and 90% for predicting no change", "least_change_taken_as_resolved": "57%"}, "Tauc gap": {"bar": "missed, with an error in a change of 23%, against a bar of 9% and 39% for predicting no change", "least_change_taken_as_resolved": "26%"}, "mean bond length": {"bar": "missed, with an error in a change of 2.7% among films, against a bar of 2% and 22% for predicting no change", "least_change_taken_as_resolved": "4%"}, "mean coordination number": {"bar": "missed, with an error in a change of 13% (15% among films), against a bar of 10% and 69% for predicting no change", "least_change_taken_as_resolved": "17%"}}}, "atoms_in_the_cell": {"Al": 10, "Nb": 5, "O": 70, "Ta": 17}, "density_g_per_cm3": 6.29, "youngs_modulus_gpa": 111.111, "mean_coordination": 5.406, "mean_bond_length_angstrom": 1.94, "formation_energy_ev_per_atom": -3.037, "static_dielectric_constant": 15.149, "refractive_index": 2.048, "tauc_gap_ev": 4.463, "bulk_modulus_gpa": 78.202, "shear_modulus_gpa": 43.98, "electronic_dielectric_constant": 4.031, "hse06_gap_between_levels_at_gamma_ev": 4.449, "failures": [], "structure_from_the_learned_potential": {"cubic_cell_side_angstrom": 10.935, "positions_angstrom": {"Al": [[1.947, 9.005, 10.385], [4.061, 5.785, 7.008], [6.46, 9.976, 1.348], [9.22, 4.561, 5.221], [9.948, 7.72, 5.616], [8.316, 10.096, 4.096], [1.888, 7.576, 7.54], [3.547, 4.435, 1.499], [7.641, 10.314, 9.134], [7.667, 8.76, 6.733]], "Nb": [[10.91, 0.503, 8.646], [9.801, 10.035, 0.453], [8.603, 1.226, 6.152], [4.68, 8.211, 4.956], [3.454, 0.688, 7.52]], "O": [[8.753, 6.222, 9.763], [9.693, 0.797, 1.005], [4.757, 10.214, 4.826], [3.745, 6.235, 1.272], [1.971, 0.528, 8.783], [6.689, 5.927, 10.874], [8.914, 7.608, 7.323], [4.877, 6.619, 8.335], [3.064, 8.108, 3.522], [2.397, 5.864, 7.543], [1.716, 4.117, 5.614], [4.778, 10.454, 7.844], [4.17, 2.528, 0.709], [3.995, 1.389, 3.447], [7.185, 0.208, 4.962], [10.233, 4.425, 6.648], [1.743, 3.061, 8.356], [9.079, 3.437, 10.271], [7.949, 10.37, 7.372], [0.943, 1.702, 4.815], [2.541, 4.113, 2.913], [0.553, 10.137, 10.384], [9.48, 6.32, 4.648], [3.648, 8.869, 9.802], [9.558, 8.332, 10.12], [2.373, 4.007, 0.107], [2.377, 10.803, 6.203], [0.298, 7.335, 6.858], [6.793, 2.005, 6.558], [4.56, 9.936, 1.964], [6.191, 3.451, 9.015], [7.716, 9.991, 2.527], [8.68, 7.248, 1.51], [5.792, 0.701, 0.895], [6.724, 8.662, 9.011], [2.323, 8.57, 1.161], [10.172, 4.763, 1.291], [4.006, 1.893, 9.205], [9.818, 1.678, 7.577], [1.632, 10.438, 3.481], [9.33, 10.87, 9.493], [8.967, 2.688, 5.209], [4.831, 4.284, 6.786], [10.688, 9.261, 1.89], [5.165, 4.362, 2.238], [6.663, 0.795, 9.438], [0.28, 8.765, 4.703], [3.336, 8.403, 7.044], [4.156, 6.526, 5.441], [0.426, 6.867, 2.757], [5.963, 8.347, 6.438], [5.502, 7.732, 3.373], [7.761, 9.706, 0.048], [4.252, 1.777, 6.181], [7.433, 4.655, 5.494], [8.483, 8.711, 5.144], [1.163, 7.964, 9.13], [9.705, 0.103, 4.847], [7.825, 4.839, 8.013], [6.725, 3.302, 0.448], [2.442, 0.763, 0.602], [0.121, 10.371, 7.152], [0.368, 2.038, 10.289], [5.936, 8.244, 0.833], [6.321, 2.399, 3.784], [7.89, 5.103, 2.903], [10.46, 4.334, 3.829], [0.559, 2.525, 2.18], [0.13, 5.501, 8.85], [8.57, 2.707, 2.067]], "Ta": [[0.788, 10.801, 5.126], [1.232, 8.571, 2.93], [4.233, 7.882, 1.837], [6.601, 3.871, 6.924], [7.713, 7.546, 10.875], [7.655, 4.536, 9.885], [10.22, 7.137, 8.707], [5.665, 2.069, 10.271], [0.998, 4.455, 7.36], [5.407, 1.064, 4.854], [9.664, 5.929, 2.63], [4.839, 8.468, 8.4], [6.836, 3.631, 2.448], [10.065, 2.757, 0.978], [2.258, 2.363, 10.239], [3.95, 0.794, 1.704], [1.157, 3.39, 3.876]]}}, "structure_relaxed_by_dft": {"cubic_cell_side_angstrom": 10.918, "positions_angstrom": {"Al": [[1.939, 9.048, 10.362], [4.055, 5.754, 7.007], [6.449, 9.974, 1.362], [9.212, 4.547, 5.217], [9.948, 7.708, 5.616], [8.341, 10.08, 4.068], [1.889, 7.549, 7.544], [3.527, 4.437, 1.484], [7.623, 10.288, 9.114], [7.656, 8.742, 6.706]], "Nb": [[10.888, 0.503, 8.677], [9.713, 10.038, 0.498], [8.628, 1.207, 6.149], [4.675, 8.169, 4.935], [3.449, 0.689, 7.526]], "O": [[8.764, 6.212, 9.767], [9.674, 0.824, 1.002], [4.787, 10.181, 4.825], [3.751, 6.225, 1.238], [1.978, 0.479, 8.807], [6.661, 5.925, 10.837], [8.912, 7.607, 7.303], [4.864, 6.585, 8.339], [3.076, 8.083, 3.515], [2.395, 5.841, 7.544], [1.672, 4.139, 5.614], [4.769, 10.428, 7.831], [4.136, 2.505, 0.704], [3.981, 1.386, 3.479], [7.21, 0.204, 4.921], [10.177, 4.445, 6.683], [1.73, 3.002, 8.333], [9.072, 3.454, 10.228], [7.94, 10.345, 7.359], [0.965, 1.694, 4.818], [2.532, 4.123, 2.903], [0.506, 10.132, 10.385], [9.455, 6.314, 4.646], [3.636, 8.863, 9.776], [9.512, 8.361, 10.078], [2.364, 4.008, 0.092], [2.381, 10.756, 6.225], [0.312, 7.297, 6.846], [6.803, 1.969, 6.531], [4.593, 9.923, 1.974], [6.247, 3.361, 8.96], [7.793, 9.981, 2.469], [8.674, 7.283, 1.499], [5.793, 0.742, 0.961], [6.731, 8.618, 9.0], [2.328, 8.585, 1.155], [10.158, 4.777, 1.29], [3.994, 1.904, 9.187], [9.777, 1.695, 7.614], [1.679, 10.424, 3.478], [9.282, 10.878, 9.512], [9.005, 2.675, 5.217], [4.8, 4.238, 6.795], [10.679, 9.279, 1.908], [5.145, 4.341, 2.221], [6.582, 0.727, 9.441], [0.297, 8.758, 4.705], [3.337, 8.355, 7.009], [4.215, 6.469, 5.431], [0.432, 6.865, 2.749], [5.953, 8.326, 6.447], [5.51, 7.726, 3.346], [7.708, 9.713, 0.034], [4.256, 1.772, 6.193], [7.416, 4.597, 5.44], [8.482, 8.698, 5.122], [1.158, 7.983, 9.117], [9.715, 0.094, 4.827], [7.714, 4.939, 7.972], [6.693, 3.331, 0.42], [2.434, 0.733, 0.591], [0.088, 10.377, 7.151], [0.36, 2.029, 10.281], [5.935, 8.238, 0.823], [6.316, 2.391, 3.782], [7.869, 5.12, 2.87], [10.441, 4.344, 3.823], [0.555, 2.526, 2.179], [0.163, 5.503, 8.874], [8.541, 2.723, 2.023]], "Ta": [[0.806, 10.771, 5.131], [1.235, 8.575, 2.91], [4.224, 7.875, 1.814], [6.578, 3.853, 6.898], [7.689, 7.547, 10.838], [7.627, 4.543, 9.848], [10.207, 7.136, 8.706], [5.652, 2.052, 10.272], [0.974, 4.442, 7.377], [5.425, 1.057, 4.87], [9.641, 5.954, 2.632], [4.841, 8.439, 8.371], [6.824, 3.63, 2.44], [10.062, 2.793, 0.945], [2.273, 2.336, 10.244], [3.925, 0.783, 1.74], [1.154, 3.392, 3.872]]}}, "run_times": ["melt and quench on the learned potential PET-MAD-S 1.6 (with VASP's single points, to correct its pressure), 4 runs (102 atoms): 6,138 to 6,694 s each on 4 vCPUs (AMD EPYC).", "r²SCAN+rVV10 relaxation in VASP, 6 runs (96 to 102 atoms): 476 to 1,102 s each on 16 vCPUs (AMD EPYC, Intel Xeon).", "r²SCAN response to a field in VASP, 4 runs (102 atoms): 1,513 to 4,747 s each on 16 vCPUs (AMD EPYC).", "r²SCAN+rVV10 force constants in VASP, 4 runs (102 atoms): 516 to 949 s each on 16 vCPUs (AMD EPYC, Intel Xeon).", "r²SCAN+rVV10 elastic constants in VASP, 6 runs (96 to 102 atoms): 711 to 1,458 s each on 16 vCPUs (AMD EPYC, Intel Xeon).", "HSE06 levels in VASP, 4 runs (102 atoms): 169 to 316 s each on 16 vCPUs (AMD EPYC, Intel Xeon).", "r²SCAN optical spectrum in VASP, 4 runs (102 atoms): 385 to 694 s each on 16 vCPUs (AMD EPYC, Intel Xeon).", "r²SCAN response to a field in VASP (again, by damped steps, as the Born charges had missed their sum rule), 2 runs (102 atoms): 2,241 to 2,402 s each on 16 vCPUs (Intel Xeon).", "melt and quench on the learned potential PET-MAD-S 1.6, 2 runs (96 to 102 atoms): 8,744 to 9,305 s each on 4 vCPUs (AMD EPYC)."]}